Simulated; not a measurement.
{"formula": "LaScO2S", "space_group": "P4mm", "property": "spin–orbit splittings at the band edges", "method": {"name": "r²SCAN with spin–orbit coupling", "program": "dft", "known_error": "In our tests on 11 semiconductors with no atom heavier than tellurium, r²SCAN's split-off energies were typically 5% under the measured ones (in Carrier and Wei, arXiv:cond-mat/0403409), while its gaps are usually too narrow, and its spin splittings have had only one test against measurement (Sakano et al., arXiv:1205.3005)."}, "notes": ["The bands, and so the gap, were made self-consistent with spin–orbit coupling, with no atom moved.", "The remaining notes are on the crystal's structure and ground state.", "The gap in r²SCAN is typically 20 to 30% too narrow, by our tests."], "values": {"r²SCAN_gap_without_the_coupling_eV": 3.52, "r²SCAN_gap_with_the_coupling_eV": 3.46, "valence_top_at": "Z", "conduction_bottom_at": "R", "valence_spin_splitting_meV": 0, "valence_spin_splitting_coefficient_α_eV_Å": "under 0.05", "conduction_spin_splitting_meV": 0, "conduction_spin_splitting_coefficient_α_eV_Å": "under 0.05"}, "structure": {"cell": {"a": 3.963, "c": 5.85}, "sites": [["La", "1a", 0, 0, 0], ["Sc", "1b", 0.5, 0.5, 0.35], ["O", "2c", 0.5, 0, 0.2405], ["S", "1b", 0.5, 0.5, 0.7776]], "relaxed_in": "r²SCAN", "starting_structure": "a calculated one from the Alexandria database"}, "ground_state": {"method": "r²SCAN", "program": "dft", "energy_above_hull_meV_per_atom": 29, "magnetic_order": "none"}, "notes_on_the_results": {"notes": ["Without the coupling, neither edge is a threefold level that lies clear of the other bands, so no split-off energy is given.", "Spins at the valence edge: the band's two branches lie within 1 meV of each other. Near Z they have no splitting that is linear in k, or one with a coefficient under 0.05 eV Å. The fit gives about 0.005, which is too small to be resolved here.", "Spins at the conduction edge: the band's two branches lie within 1 meV of each other. Near R they have no splitting that is linear in k, or one with a coefficient under 0.05 eV Å. The fit gives about 0.025, which is too small to be resolved here."]}, "run_times": {"this_property": ["r²SCAN+SOC single point with band energies (5 atoms, 96 k-points, with a search for the band edges over many further k-points): 9 s on 16 vCPUs (AMD EPYC)."]}}